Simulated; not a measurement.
{"formula": "Ni2PdPt", "space_group": "Pmmm", "property": "relaxed structure and formation energy", "method": {"name": "r²SCAN", "program": "dft", "known_error": "On magnetic metals in our tests, it missed measured formation enthalpies by 0.08 eV per atom and volumes by 2% on average. Its competing phases and elements may have used any of our builds. Put on one zero, their energies agreed within 0.13 meV per atom in nine of ten, but about one magnetic run in fifty ended in another state."}, "notes": ["A learned potential took the relaxation's first steps, and DFT finished it. No distortion of lower symmetry was looked for, except any that an order of spins or orbitals brings, so the crystal may be unstable against one.", "The values with spin–orbit coupling rest on a further run, with no atom moved and the spins started along c. All the others leave it out.", "The hull is built from a list of measured and predicted phases of these elements, in the same method. Most of those were relaxed by a learned potential and then loosely by DFT, which in a few left the potential's cell as it was.", "In our tests the cohesive energies of 22 transition metals missed by 0.4 eV per atom on average, and a compound carries its elements' errors in proportion.", "The states at the Fermi level are averaged over about 0.1 eV.", "The formation energy is relative to ferromagnetic fcc Ni, fcc Pd (ferromagnetic in r²SCAN, unlike the real metal; the moments lower that metal by about 10 meV per Pd atom) and fcc Pt.", "r²SCAN can give a metal moments that are too large, or that the real one lacks, and can choose the wrong order."], "values": {"formation_energy_eV_per_atom": -0.054, "energy_above_hull_meV_per_atom": 27, "cohesive_energy_eV_per_atom": 4.83, "band_gap_eV": 0.0, "states_at_fermi_level_per_eV_per_atom": 1.2, "unenhanced_sommerfeld_coefficient_mJ_per_K2_per_mol_of_atoms": 2.84, "density_g_per_cm3": 13.36, "volume_Å3_per_atom": 13.01, "magnetic_order": "ferromagnetic", "kind_of_order_is_decided_in_this_method": true, "net_moment_μB_per_formula_unit": 2.5, "formation_energy_with_spin_orbit_eV_per_atom": -0.051, "band_gap_with_spin_orbit_eV": 0.0, "states_at_fermi_level_with_spin_orbit_per_eV_per_atom": 1.21, "dimensions_of_bonding": 3, "is_polar": false, "nearest_neighbours_Å": {"Ni–Pt": 2.6, "Ni–Pd": 2.62}, "neighbours": {"Ni": "4 Pt at 2.60 Å, 4 Pd at 2.62 Å and 4 Ni (1 at 2.67, 2 at 2.70 and 1 at 2.74 Å) [cuboctahedron]", "Pd": "8 Ni at 2.62 Å, 2 Pd at 2.70 Å and 2 Pt at 2.71 Å [cuboctahedron]", "Pt": "8 Ni at 2.60 Å, 2 Pt at 2.70 Å and 2 Pd at 2.71 Å [cuboctahedron]"}, "lowest_mixture_of_other_formulas": [{"formula": "NiPd3", "space_group": "P4/mmm", "share_of_atoms": 0.333, "formation_energy_eV_per_atom": -0.023, "structure_is_by_analogy": true}, {"formula": "Ni3Pt", "space_group": "Pm-3m", "share_of_atoms": 0.333, "formation_energy_eV_per_atom": -0.09, "structure_is_from": "the Materials Project"}, {"formula": "NiPt", "space_group": "P4/mmm", "share_of_atoms": 0.333, "formation_energy_eV_per_atom": -0.132, "structure_is_from": "the Materials Project"}], "energy_above_that_mixture_meV_per_atom": 27}, "structure": {"cell": {"a": 2.696, "b": 3.568, "c": 5.411}, "sites": [["Ni", "2q", 0, 0, 0.2532], ["Pd", "1f", 0.5, 0.5, 0], ["Pt", "1h", 0.5, 0.5, 0.5]], "relaxed_in": "r²SCAN", "before_relaxation": {"source": "a calculated one from the Alexandria database", "space_group": "P4/mmm", "cell": {"a": 3.116, "c": 5.534}, "sites": [["Ni", "2g", 0, 0, 0.2543], ["Pd", "1c", 0.5, 0.5, 0], ["Pt", "1d", 0.5, 0.5, 0.5]]}}, "notes_on_the_results": {"notes": ["The crystal's relaxation began in space group P4/mmm with 4 atoms in the primitive cell, and didn't keep that symmetry.", "Another structure of this formula, one built by analogy with a form of Mn₂PdPt, in space group Fm-3m, lies 51 meV per atom above the crystal."]}, "run_times": {"relaxation_and_ground_state": ["The learned potential PET-OMat, first guess at the structure, which DFT may not use (4 atoms): 17 s on 4 vCPUs (AMD EPYC).", "r²SCAN single point, 22 runs: from 8 s (4 atoms, 192 k-points, spin-polarised) to 49 s (8 atoms, 500 k-points, spin-polarised, light settings) on 4 vCPUs (Intel Xeon), summing to 8.9 min.", "r²SCAN single point, 6 runs (spin-polarised): from 6 s (8 atoms, 512 k-points, light settings) to 23 s (4 atoms, 3,978 k-points) on 16 vCPUs, summing to 72 s.", "r²SCAN relaxation, 2 runs (4 atoms, 720 k-points, spin-polarised, 6 steps): 23 to 26 s each on 4 vCPUs (Intel Xeon).", "r²SCAN relaxation, 8 runs (spin-polarised): from 5 s (8 atoms, 350 k-points, 2 steps) to 48 s (8 atoms, 840 k-points, 5 steps) on 16 vCPUs, summing to 4.2 min.", "r²SCAN single point with band energies (4 atoms, 3,978 k-points, bands at 640 k-points, spin-polarised): 27 s on 16 vCPUs (Intel Xeon).", "r²SCAN single point with density of states (4 atoms, 2,916 k-points, spin-polarised): 29 s on 16 vCPUs (Intel Xeon).", "r²SCAN+SOC single point with density of states (4 atoms, 2,916 k-points): 55 s on 16 vCPUs (Intel Xeon).", "Together these used 2.6 vCPU-hours."]}}